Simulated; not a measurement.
{"formula": "SrIr2GaSi", "space_group": "P4/nmm", "property": "electric field gradients and quadrupole couplings", "method": {"name": "r²SCAN", "program": "dft", "known_error": "These runs use's own PAW data, which differ from the ground state's."}, "notes": ["The gradients are for atoms at rest. Vzz is the tensor's principal value of largest size. A coupling is the size of eQVzz/h, for the isotope's tabulated quadrupole moment Q (Stone, IAEA, INDC(NDS)-0833, 2021). A site's number counts its element's sites in the structure's order.", "Spin–orbit coupling is left out, which can move the gradients at and beside Ir. In our tests it moved some heavy elements' by next to nothing, and Bi's in Bi₂Se₃ by over half."], "caution": "Some of these results are doubtful; see the notes after them.", "values": {"sites": {"Sr": {"Vzz_1e21_V_per_m2": 3.13, "asymmetry": 0.0, "isotope": "87Sr", "quadrupole_coupling_size_MHz": 23.1, "highest_NQR_line_MHz": 3.84}, "Ir1": {"Vzz_1e21_V_per_m2": 16.9, "asymmetry": 0.0, "Vzz_axis": "along c", "isotope": "191Ir", "quadrupole_coupling_size_MHz": 334, "highest_NQR_line_MHz": 167}, "Ir2": {"Vzz_1e21_V_per_m2": -20.5, "asymmetry": 0.0, "Vzz_axis": "along c (towards a neighbouring Si)", "isotope": "191Ir", "quadrupole_coupling_size_MHz": 404, "highest_NQR_line_MHz": 202}, "Ga": {"Vzz_1e21_V_per_m2": -1.81, "asymmetry": 0.0, "isotope": "69Ga", "quadrupole_coupling_size_MHz": 7.49, "highest_NQR_line_MHz": 3.74}, "Si": {"Vzz_1e21_V_per_m2": -2.12, "asymmetry": 0.0}}}, "structure": {"origin_choice": 2, "cell": {"a": 4.204, "c": 10.223}, "sites": [["Sr", "2c", 0.25, 0.25, 0.2497], ["Ir", "2a", 0.75, 0.25, 0], ["Ir", "2c", 0.25, 0.25, 0.6422], ["Ga", "2b", 0.75, 0.25, 0.5], ["Si", "2c", 0.25, 0.25, 0.8804]], "relaxed_in": "r²SCAN", "starting_structure": "a calculated one from the Open Quantum Materials Database"}, "ground_state": {"method": "r²SCAN", "program": "dft", "energy_above_hull_meV_per_atom": 4, "magnetic_order": "none"}, "notes_on_the_results": {"notes": ["By Löwdin's projections in the DFT code, Ir1's d orbitals hold 8.11 electrons, and dxy + dx²−y² − (dxz + dyz)/2 − dz² is −0.28, with z along the axis of Vzz; Ir2's d orbitals hold 8.21 electrons, and dxy + dx²−y² − (dxz + dyz)/2 − dz² is +0.13, with z along the axis of Vzz. These counts move charge from anions to cations, so they compare only between sites with like neighbours, and to about 0.03 electron. A positive imbalance makes Vzz more positive, but uneven p orbitals, which aren't counted, often outweigh it.", "The gradient at Ir1 and Ir2 is less sure than the known error says.", "At Sr, Ga and Si, a coarser mesh of k-points may change the gradient by up to a quarter, or by 0.04 × 10²¹ V/m² where it is small."]}, "run_times": {"this_property": ["r²SCAN single point with electric field gradients (10 atoms, 2,250 k-points): 34 s on 4 vCPUs (AMD EPYC).", "r²SCAN single point with electric field gradients on a coarser k-mesh as a check (10 atoms, 1,024 k-points): 59 s on 4 vCPUs (Intel Xeon).", "r²SCAN single point (10 atoms, 486 k-points): 20 s on 4 vCPUs (AMD EPYC).", "Together these used 7.5 vCPU-minutes."]}}